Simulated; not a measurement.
{"formula": "Sr3CoN3", "space_group": "P6_3/m", "property": "lattice thermal conductivity", "of": {"temperature_K": 300}, "method": {"name": "the phonons' Boltzmann equation with three-phonon, four-phonon and isotope scattering but none by spins, and wave-like tunnelling between branches, on forces from r²SCAN", "program": "The DFT code, phono3py 4.13 and FourPhonon 1.3, with our own scripts for the force constants", "known_error": "In our test of r²SCAN near 300 K on 44 crystals that are bonded in three dimensions, it lay typically 13% above single crystals' measured values and 50% above polycrystals', and one in ten was off by a factor of 2. None of those was a metal or a magnet, or held hydrogen."}, "notes": ["The crystal is taken as perfectly ordered, and any mixing of its elements on one kind of site, as in a solid solution, would usually lower the conductivity, and greatly if their masses differ widely.", "The conductivity is a mean over directions, for the perfect lattice as it is at 0 K, whether or not that survives to this temperature.", "The force constants were fitted to the forces in 46 randomly displaced supercells, without the long-range forces of Born charges, for which the crystal's gap in r²SCAN is too narrow.", "The strongest bonds set the cubic forces' share, which says little of a loosely held atom.", "The carriers' medians are weighted by the heat that each mode carries, and that of the free path needn't be the product of the other two. These medians follow whichever modes still carry the heat, so more scattering can raise them.", "Branches are counted from the lowest at each wavevector.", "The phonons' mesh has 539 wavevectors, and a listed mode's share of the heat is that of all its equivalent wavevectors together. The modes nearest Γ also stand for the longer waves that the mesh misses, so their shares, and those of the lowest frequencies, depend on the mesh.", "Tunnelling between branches is in the conductivity, and is left out of the shares of the heat and of the medians.", "The heat capacity and the diffusivity too are the vibrations' alone.", "Wavevectors q are in the reciprocal axes of the conventional cell.", "The remaining notes are on the crystal's structure and ground state.", "r²SCAN can choose the wrong magnetic order, or give one to a crystal that really has none."], "caution": "The crystal's structure or ground state is in some doubt; see the notes after the results.", "values": {"conductivity_W_per_m_K": 5.6, "conductivity_by_axis_W_per_m_K": {"a": 4.6, "b": 4.6, "c": 7.7}, "isotopically_pure_conductivity_W_per_m_K": 5.7, "conductivity_in_100_nm_grains_W_per_m_K": 3.3, "conductivity_by_axis_within_one_100_nm_grain_W_per_m_K": {"a": 2.6, "b": 2.6, "c": 4.7}, "frequency_below_which_heat_is_carried_in_100_nm_grains_cm-1": {"50%": 69, "90%": 143}, "percent_of_heat_by_the_lowest_three_branches_in_100_nm_grains": 62, "lattice_thermal_diffusivity_mm2_per_s": 3.0, "isochoric_heat_capacity_MJ_per_m3_K": 1.87, "heat_carriers": {"median_free_path_nm": 45, "median_speed_km_per_s": 2.7, "median_lifetime_ps": 16, "percent_of_heat_capacity_that_carries_half_the_heat": 0.81}, "frequency_below_which_heat_is_carried_cm-1": {"50%": 49, "90%": 128}, "percent_of_heat_by_frequency_cm-1": {"0 to 20": 20, "20 to 40": 20, "40 to 60": 19, "60 to 80": 15, "80 to 100": 8, "100 to 120": 5, "120 to 140": 5, "140 to 160": 3, "over 160": 4}, "percent_of_heat_by_branch": {"1": 36, "2": 22, "3": 18, "4": 3, "5": 4, "6": 2, "7 to 42": 15}, "modes_that_carry_the_most_heat": [{"branch": 1, "at": "q = (1/7, 0, 0)", "equivalent_wavevectors": 6, "frequency_cm-1": 20, "speed_km_per_s": 2.7, "lifetime_ps": 260, "percent_of_heat": 11.7}, {"branch": 3, "at": "q = (1/7, 0, 1/11)", "equivalent_wavevectors": 12, "frequency_cm-1": 45, "speed_km_per_s": 4.8, "lifetime_ps": 24, "percent_of_heat": 5.5}, {"branch": 2, "at": "q = (0, 0, 1/11)", "equivalent_wavevectors": 2, "frequency_cm-1": 16, "speed_km_per_s": 2.7, "lifetime_ps": 350, "percent_of_heat": 4.3}, {"branch": 1, "at": "q = (0, 0, 1/11)", "equivalent_wavevectors": 2, "frequency_cm-1": 16, "speed_km_per_s": 2.7, "lifetime_ps": 350, "percent_of_heat": 4.3}, {"branch": 1, "at": "q = (1/7, 0, 1/11)", "equivalent_wavevectors": 12, "frequency_cm-1": 25, "speed_km_per_s": 2.7, "lifetime_ps": 43, "percent_of_heat": 3.0}, {"branch": 1, "at": "q = (1/7, 1/7, 0)", "equivalent_wavevectors": 6, "frequency_cm-1": 34, "speed_km_per_s": 2.7, "lifetime_ps": 71, "percent_of_heat": 2.3}, {"branch": 2, "at": "q = (1/7, 0, 0)", "equivalent_wavevectors": 6, "frequency_cm-1": 20, "speed_km_per_s": 2.7, "lifetime_ps": 46, "percent_of_heat": 2.0}, {"branch": 3, "at": "q = (1/7, 0, 0)", "equivalent_wavevectors": 6, "frequency_cm-1": 34, "speed_km_per_s": 4.4, "lifetime_ps": 16, "percent_of_heat": 1.9}], "heat_capacity_weighted_anharmonic_linewidth_percent_of_frequency": 1.9, "cubic_forces_at_classical_thermal_displacements_percent_of_harmonic": 19, "four_phonon_percent_of_heat_carrying_phonons_scattering": 5, "tunnelling_percent_of_conductivity": 3}, "structure": {"cell": {"a": 7.611, "c": 5.277}, "sites": [["Sr", "6h", 0.3649, 0.0777, 0.25], ["Co", "2c", "1/3", "2/3", 0.25], ["N", "6h", 0.1097, 0.6941, 0.25]], "relaxed_in": "r²SCAN", "starting_structure": "a calculated one from the Materials Project"}, "ground_state": {"method": "r²SCAN", "program": "dft", "energy_above_hull_meV_per_atom": 0, "magnetic_order": "antiferromagnetic", "kind_of_order_is_decided_in_this_method": false}, "notes_on_the_results": {"notes": ["The forces are those of the antiferromagnetic state that was calculated, at 0 K. Its spins then have less symmetry than the crystal, so the fit averages the force constants over their domains, and misses the harmonic forces by 2.1%. Heat that the spins carry is left out, and so is their scattering of phonons. That scattering would lower the lattice's part, above all where the spins are disordered. In our test at 300 K, MnF₂, MnO and MnTe, and NiO and Fe₂O₃ with a U, came out at 0.7 to 1.4 times their measured conductivities, but Cr₂O₃ at 3.4 times.", "The conductivity would be 5% higher without four-phonon scattering, and 1% lower in the relaxation-time approximation.", "Our own correction for the longest sound waves, which phono3py's mesh samples poorly, gives 14% of the conductivity.", "The grains' walls are taken to scatter every phonon. The conductivity in grains includes 0.16 W/(m K) of tunnelling, which was calculated again with the walls' scattering added to the modes' widths. The values by axis within one grain include tunnelling.", "By the fitted force constants, the lowest optical mode at Γ is 100 cm⁻¹, moving the atoms mostly perpendicular to c, with 98% of its kinetic energy on Sr; and the lowest mode of the waves that double the cell, at M, is 53 cm⁻¹, moving the atoms mostly perpendicular to c, with 78% of its kinetic energy on Sr and 13% on Co. A mode can be low because its atoms are heavy, so these shares needn't show which atom is held most loosely.", "A separate calculation of its harmonic spectrum, by frozen waves, found no imaginary mode at its own wavevectors.", "The remaining notes are on the crystal's structure and ground state.", "The magnetic order is undecided, since the states that were compared may fill their orbitals differently.", "Calculated moments can open a gap as narrow as this crystal's in one that is really a metal, as r²SCAN's do in TaSe₂, though a real gap may also be wider."]}, "run_times": {"this_property": ["Drawing of randomly displaced supercells: 2 s on 4 vCPUs (AMD EPYC).", "r²SCAN single point, 50 runs (spin-polarised): from 75 s (84 atoms, 12 k-points) to 9.7 min (140 atoms, 30 k-points) on 16 vCPUs (AMD EPYC), summing to 2.9 h.", "phono3py and FourPhonon, phonon Boltzmann transport with three-phonon scattering and randomly sampled four-phonon processes, after a fit of force constants to given forces (14 atoms, 539 three-phonon q-points): 3.3 min on 16 vCPUs (AMD EPYC).", "Together these used 48 vCPU-hours."]}}